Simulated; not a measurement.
{"formula": "Ti2IrPdGa2", "space_group": "P-6m2", "property": "magnetic moments under pressure", "method": {"name": "r²SCAN, from cells of slightly less and more volume with the shape and atoms relaxed, at 0 K", "program": "dft", "known_error": "In our tests of r²SCAN on three strongly magnetic metals, the net moment's fall with pressure was within 12% of the measured one in two of them, but three times too small in YFe₂, and in 29 crystals whose d ln m/d ln V was 1 or more, another meta-GGA found no magnetic order in half, and typically differed by a factor of two in the rest."}, "notes": ["The values leave out spin–orbit coupling."], "caution": "Some of these results are doubtful; see the notes after them.", "structure": {"cell": {"a": 4.378, "c": 5.411}, "sites": [["Ti", "2g", 0, 0, 0.2374], ["Ir", "1c", "1/3", "2/3", 0], ["Pd", "1f", "2/3", "1/3", 0.5], ["Ga", "1d", "1/3", "2/3", 0.5], ["Ga", "1e", "2/3", "1/3", 0]], "relaxed_in": "r²SCAN", "starting_structure": "a calculated one from the Open Quantum Materials Database"}, "values": {"log_moment_slope_with_log_volume": null, "hydrostatic_bulk_modulus_GPa": 153}, "ground_state": {"method": "r²SCAN", "program": "dft", "energy_above_hull_meV_per_atom": 48, "magnetic_order": "antiferromagnetic"}, "notes_on_the_results": {"notes": ["With 2% less and more volume (steps of 0.02 in ln V), and the shape and atoms relaxed, in the same magnetic order, the pressure changes by +3.10 and −3.02 GPa, which is a bulk modulus of 153 GPa. Each 1% of volume changes a by 0.19% and c by 0.61%.", "The integral of the spin density's size, which is 0.17 μB per atom, changes by −14.90% when squeezed and by +8.94% when stretched. Those make no single slope, as where the spin state changes. The squeezed side alone gives a d ln m/d ln V of 7.45 and the stretched side 4.47, and neither counts as a result.", "The remaining notes are on the crystal's structure and ground state.", "Only some starts reach its moments, and DFT often gives such a metal moments that the real one lacks, so this one's may not be real."]}, "run_times": {"this_property": ["r²SCAN relaxation in a fixed cell, 8 runs (24 atoms, 288 k-points, spin-polarised): from 2.3 min (2 steps) to 6.2 min (3 steps) on 16 vCPUs (AMD EPYC), summing to 30 min."]}}